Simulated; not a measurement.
{"formula": "FeGe2", "space_group": "C2/m", "property": "surface energy and work function", "of": {"face": "(1 0 -1)", "termination": "Ge, with Ge at 0.64 Å and Fe at 1.12 Å beneath it as cut"}, "method": {"name": "r²SCAN on a slab", "program": "dft", "known_error": "In our r²SCAN tests on four faces of Fe and Ni, work functions were 0.25 to 1.0 eV too low, and Fe's mean surface energy matched measurement; other magnets' are untested."}, "notes": ["The slab was started in the crystal's magnetic order, and no other was tried at the face.", "The surface stress is rough: in our test on one face of a metal, it went from 0.8 to 1.9 N/m with the mesh and the thickness.", "The moments are sizes, for each element's outermost atoms, however deep those lie. Each is within a sphere whose radius is about 0.4 of its atom's shortest bond, so a change in that bond at the face changes the value by that alone.", "The cut breaks 15.3 Fe–Ge (2.53 to 2.57 Å) and 15.3 Ge–Ge (2.62 to 2.82 Å) bonds per nm², for the two new faces together.", "The slab is bare and stoichiometric. A learned potential (PET-OMat) chose its cut and starting positions, from which r²SCAN relaxed it. A reconstruction may have been missed, and no other thickness was tried.", "The remaining notes are on the crystal's structure and ground state.", "r²SCAN puts the magnetic metals Cr, Fe and Co too low in energy beside many of their compounds, so one that has been made can seem unstable, most of all where that element is among its competing phases.", "r²SCAN can give a metal moments that are too large, or that the real one lacks, and can choose the wrong order."], "caution": "The crystal's structure or ground state is in some doubt; see the notes after the results.", "structure": {"cell": {"a": 8.659, "b": 3.275, "c": 7.21, "beta": 120.39}, "sites": [["Fe", "4i", 0.1509, 0, 0.1883], ["Ge", "4i", 0.1581, 0, 0.5495], ["Ge", "4i", 0.4034, 0, 0.1071]], "relaxed_in": "r²SCAN", "starting_structure": "a calculated one from the Alexandria database", "slab": {"atoms": 24, "thickness_A": 13.5, "surface_cell": {"a": 3.27, "b": 7.99, "gamma": 90.0}}}, "values": {"surface_energy_J_per_m2": 1.01, "work_function_eV": 4.62, "tensile_surface_stress_averaged_over_directions_N_per_m": -0.1, "outer_atoms_move_out_from_slab_middle_A": {"Ge": -0.08}, "moment_within_spheres_of_topmost_atoms_μB": {"Fe": 1.72}, "their_moment_within_spheres_in_the_crystal_μB": {"Fe": 1.69}}, "ground_state": {"method": "r²SCAN", "program": "dft", "energy_above_hull_meV_per_atom": 166, "magnetic_order": "antiferromagnetic"}, "notes_on_the_results": {"notes": ["The remaining notes are on the crystal's structure and ground state.", "Another structure of this formula, one from the Materials Project in space group I4/mcm, lies 37 meV per atom below the crystal."]}, "run_times": {"this_property": ["The learned potential PET-OMat, first guess at the structure, which DFT may not use (12 atoms): 9 s on 4 vCPUs (Intel Xeon).", "The learned potential PET-OMat, screening and relaxations of candidate slabs, 3 runs (at most 96 atoms): from 38 s (1 face) to 2.6 min (13 faces) on 16 vCPUs (AMD EPYC), summing to 3.9 min.", "r²SCAN relaxation in a fixed cell, 3 runs (spin-polarised, cell with vacuum): from 82 s (24 atoms, 55 k-points, 6 steps) to 2.2 min (36 atoms, 33 k-points, 7 steps) on 16 vCPUs (Intel Xeon), summing to 5.3 min.", "r²SCAN single point, 6 runs (spin-polarised): from 44 s (12 atoms, 1,360 k-points) to 3.1 min (24 atoms, 119 k-points, cell with vacuum) on 16 vCPUs, summing to 9.7 min.", "Together these used 5.0 vCPU-hours.", "These runs were for 3 cuts of its faces together."]}}